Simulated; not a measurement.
{"formula": "Fe2P", "space_group": "P-62m", "property": "relaxed structure and ground state", "method": {"name": "rVV10", "program": "VASP 6.6.1", "in_general": "The crystal is relaxed with density functional theory in VASP, a plane-wave PAW code, using rVV10, a nonlocal van der Waals functional, with spin. DFT starts from a learned potential's guess (PET-MAD or PET-OMat) where that lies near the starting structure, and from the starting structure too where the guess goes far. A few collinear magnetic orders are tried wherever a moment survives, and the relaxation keeps the starting symmetry unless such an order lowers it. All this is at 0 K, for perfectly ordered crystals, without zero-point energy, spin–orbit coupling or a Hubbard U. VASP gives the energies, forces and stresses, and our own optimiser moves the atoms and the cell, with the stress corrected for the finite cutoff.", "caveats": ["This functional's exchange is a GGA's, which makes a magnetic insulator's gap far too narrow, or closes it. In our test rev-vdW-DF2 gave NiCl₂ 1.0 eV, where HSE06 gave 4.2."]}, "notes": ["This functional's exchange is a GGA's, which makes a magnetic insulator's gap far too narrow, or closes it. In our test rev-vdW-DF2 gave NiCl₂ 1.0 eV, where HSE06 gave 4.2."], "values": {"volume_Å3_per_atom": 11.28, "density_g_per_cm3": 7.0, "formation_energy_eV_per_atom": -0.354, "band_gap_eV": 0.0, "magnetic_order": "ferromagnetic", "net_spin_moment_μB_per_formula_unit": 2.91, "largest_atomic_spin_moment_μB": 2.14}, "structure": {"cell": {"a": 5.83, "c": 3.45}, "sites": [["Fe", "3f", 0.4099, 0, 0], ["Fe", "3g", 0.7425, 0, 0.5], ["P", "1a", 0, 0, 0], ["P", "2d", "1/3", "2/3", 0.5]], "relaxed_in": "rVV10", "starting_structure": "a measured one from the Crystallography Open Database", "before_relaxation": {"space_group": "P-62m", "cell": {"a": 5.868, "c": 3.458}, "sites": [["Fe", "3f", 0.404, 0, 0], ["Fe", "3g", 0.745, 0, 0.5], ["P", "1a", 0, 0, 0], ["P", "2d", "1/3", "2/3", 0.5]]}}, "measured": ["Measured at 295 K: a = 5.868 Å and c = 3.458 Å (Fujii et al., Journal of the Physical Society of Japan, 1979; COD 9012615). The relaxed volume is 1.5% smaller. In the measured cell, the relaxed fractional coordinates put every atom within 0.04 Å of its measured place."], "notes_on_the_results": {"notes": ["Relaxed Fe₂P: space group P-62m, 9 atoms in the primitive cell, 11.28 Å³ per atom, 7.00 g/cm³", "Neighbours: Fe1 has 5 P (1 at 2.39 and 4 at 2.47 Å) and 6 Fe (2 at 2.60 and 4 at 2.71 Å). Fe2 has 4 P (2 at 2.20 and 2 at 2.29 Å) and 8 Fe (4 at 2.60 and 4 at 2.71 Å) [FeP₄ tetrahedron, angles 98 to 115°]. P1 has 9 Fe (6 at 2.29 and 3 at 2.39 Å) [PFe₉ tricapped trigonal prism]. P2 has 9 Fe (3 at 2.20 and 6 at 2.47 Å) [PFe₉ tricapped trigonal prism].", "Formation energy: −0.354 eV per atom, from ferromagnetic bcc Fe (space group Im-3m) and black P (space group Cmce; measured enthalpies usually start from red P or else from white P, which lies higher).", "Magnetism: ferromagnetic, with a net moment of 2.91 μB per formula unit (μ₀M = 1.001 T). The moments within atomic spheres, whose radii are about 0.4 of each atom's shortest bond and so grow with it, are Fe1 2.14, Fe2 0.81, P1 −0.04, P2 −0.04 μB.", "This is the lowest state found from 17 collinear starts. On the structure relaxed from parallel spins, rougher runs with fewer k-points give the states these energies in meV per Fe, by the share of pairs that are opposed: parallel, 0; none of Fe1–Fe1 at 3.05 Å and all at 3.45 Å (2.0 μB on only half of the Fe), +29; none of Fe1–Fe2 at 2.59 Å, none of Fe2–Fe2 at 2.60 Å, half of Fe1–Fe2 at 2.71 Å, 2/3 of Fe1–Fe1 at 3.05 Å and none at 3.45 Å (0.8 to 1.9 μB on only 5/6 of the Fe), +47. With each relaxed and with the full k-points, the best other state lies 11.3 meV per Fe higher. The list leaves out further states, from +58 up.", "Band gap (rVV10): none, so it is a metal. The density of states at the Fermi level, averaged over about 0.1 eV, is 0.96 per eV per atom. Its spin polarisation is 59%, in favour of the minority spin."]}, "run_times": {"this_calculation": ["VASP, rVV10 single point, 14 runs (9 atoms): from 73 s (324 k-points, light settings) to 42 min (243 k-points, spin-polarised, light settings) on 16 vCPUs, summing to 2.3 h.", "VASP, rVV10 single point, 9 runs (18 atoms, spin-polarised): from 4.5 min (180 k-points, light settings) to 22 min (294 k-points) on 32 vCPUs, summing to 1.8 h.", "The learned potential PET-OMat, finite-difference Hessian to precondition DFT's relaxation, 5 runs: from 11 s (18 atoms) to 19 s (9 atoms) on 4 vCPUs, summing to 70 s.", "VASP, rVV10 relaxation, 3 runs (9 atoms): from 4.6 min (225 k-points, 6 steps) to 9.3 min (588 k-points, spin-polarised, 4 steps) on 16 vCPUs, summing to 21 min.", "VASP, rVV10 relaxation (18 atoms, 5×5×5 k-mesh, spin-polarised, 6 steps): 13 min on 32 vCPUs (AMD EPYC).", "VASP, rVV10 relaxation, with its SCF unconverged, 2 runs (18 atoms, 5×5×5 k-mesh, spin-polarised): 84 min to 1.9 h each on 32 vCPUs.", "VASP, check of an input that wasn't run, unfinished: 2 s on 32 vCPUs (Intel Xeon).", "VASP, rVV10 single point with band energies (9 atoms, 588 k-points, bands at 116 k-points, spin-polarised): 5.2 min on 16 vCPUs (AMD EPYC).", "Together these used 213 vCPU-hours."]}}